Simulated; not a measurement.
{"formula": "La3As2Te", "space_group": "P-3m1", "property": "phonon-limited electrical resistivity", "method": {"name": "Harmonic phonons and their coupling to the electrons by linear response in PBEsol, with spin–orbit coupling, and then the Boltzmann equation, whose result our own script scales to the converged plasma energy", "program": "dft", "known_error": "In our tests on 16 heavy metals it gave 0.6 to 1.3 times the measured resistivities, and typically 0.85 times."}, "notes": ["The mesh of phonons stands for a supercell 13 Å wide. The electrons' smearing of 0.4 eV, with which the phonons were calculated, can hide a weak charge-density wave. For the sums over the Fermi surface, the phonons and their coupling were interpolated onto a much denser mesh.", "The resistivity that is given without an axis is the inverse of the conductivity's mean over directions, the mean free path is a mean too, and the plasma energy a root mean square.", "In our tests on 19 superconductors, which were without spin–orbit coupling, λ in PBEsol missed the value inferred from experiment by a factor of 1.4 on average.", "It's in PBEsol since we don't run r²SCAN's linear response with spin–orbit coupling."], "caution": "Some of these results are doubtful; see the notes after them.", "values": {"resistivity_300K_microohm_cm": 24, "resistivity_by_axis_300K_microohm_cm": {"a": 20, "c": 44}, "resistivity_rise_300K_percent_per_K": 0.35, "resistivity_77K_microohm_cm": 4.1, "resistivity_of_8nm_wire_along_best_of_three_axes_300K_microohm_cm": 50, "current_weighted_mean_free_path_300K_nm": 14, "drude_lifetime_300K_fs": 22, "electronic_thermal_conductivity_by_wiedemann_franz_300K_W_per_m_K": 31, "plasma_energy_eV": 3.1, "plasma_energy_by_axis_eV": {"a": 3.4, "c": 2.1}, "root_mean_square_fermi_speed_1e6_m_per_s": 0.62, "states_of_both_spins_at_fermi_level_per_eV_per_atom": 0.28, "electron_phonon_coupling_lambda": 0.16, "transport_electron_phonon_coupling": 0.19, "phonon_energy_below_which_half_of_the_transport_coupling_lies_meV": 16, "phonon_energy_below_which_half_of_the_resistivity_at_77K_lies_meV": 14}, "structure": {"cell": {"a": 4.409, "c": 10.979}, "sites": [["La", "1a", 0, 0, 0], ["La", "2d", "1/3", "2/3", 0.3095], ["As", "2d", "1/3", "2/3", 0.8377], ["Te", "1b", 0, 0, 0.5]], "relaxed_in": "r²SCAN+rVV10", "starting_structure": "a calculated one from the Open Quantum Materials Database"}, "ground_state": {"method": "r²SCAN+rVV10", "program": "dft", "energy_above_hull_meV_per_atom": 0, "magnetic_order": "none"}, "notes_on_the_results": {"notes": ["The values aren't for the structure given, but for the one to which it relaxes again in PBEsol without dispersion forces or spin–orbit coupling, where its volume is 3.1% smaller.", "In μΩ cm, the resistivity is 1207 times the transport coupling, λ_tr, over the square of the plasma energy in eV, times 0.97 for how fully 300 K excites the phonons, and times 1.00 for the rest: the current favours the states that scatter least, and the bands change within kT of the Fermi level. The rise with temperature and the value at 77 K are by Ziman's formula, which at 77 K lay 10 to 80% above the full Boltzmann equation in our tests.", "The wire is a square one along a, the best of three directions at right angles, whose walls scatter every electron diffusely. Wires in other directions may differ: in our two tests on cubic metals, they gave up to 7% more in NiAl, and about twice as much in ReO₃.", "The mean free path isn't scaled to the converged plasma energy, and its convergence with the mesh for the Fermi surface wasn't checked. With an eighth of the points on the mesh for the Fermi surface, the resistivity comes out 1% lower, and the wire's differs by under 1%. The full mesh's density of states is within 3% of the converged one. The phonons' own mesh wasn't refined. The phonons were calculated directly at none of the wavevectors that would double the primitive cell, so an instability there could be missed."]}, "run_times": {"this_property": ["PBEsol single point, 2 runs (6 atoms): 6 s (75 k-points) and 19 s (605 k-points) on 4 vCPUs (Intel Xeon).", "PBEsol relaxation (6 atoms, 243 k-points, 4 steps): 13 s on 4 vCPUs (Intel Xeon).", "PBEsol+SOC DFPT electron–phonon coupling with its ground state, Boltzmann resistivity and Eliashberg equations (6 atoms, 243 k-points, 9-point q-mesh, 4,608-point fine k- and q-mesh): 94 min on 60 vCPUs (Intel Xeon).", "Together these used 94 vCPU-hours."]}}